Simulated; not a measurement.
{"formula": "TaPd2", "space_group": "Immm", "property": "lattice thermal conductivity", "of": {"temperature_K": 300}, "method": {"name": "the phonons' Boltzmann equation with three-phonon, four-phonon and isotope scattering but none by electrons, and wave-like tunnelling between branches, on forces from r²SCAN", "program": "The DFT code, phono3py 4.13 and FourPhonon 1.3, with our own scripts for the force constants", "known_error": "In our test on six metals, against the lattice's part in published calculations that have the electrons' scattering, three came within 15% and three were about 2 to 4 times too high, and four carbides and nitrides that we checked for their high values were 4 to 9 times too high."}, "notes": ["The conductivity is a mean over directions, for the perfect lattice as it is at 0 K, whether or not that survives to this temperature.", "The force constants were fitted to the forces in 114 randomly displaced supercells, without the long-range forces of Born charges, which need a gap.", "In r²SCAN the crystal has no gap, or one of under 0.1 eV. Heat that electrons carry, which is most of a good metal's, is left out, and so is their scattering of phonons. In our test, InAs, InSb and black phosphorus, whose calculated gaps are under 0.1 eV, came within 13% of their measured conductivities. Cu, TiC and θ-TaN came within 15% of the lattice's part in published calculations that have that scattering, but W was 4 times as high. Al was about 2 to 3.5 times as high as published even without it.", "The strongest bonds set the cubic forces' share, which says little of a loosely held atom.", "The carriers' medians are weighted by the heat that each mode carries, and that of the free path needn't be the product of the other two. These medians follow whichever modes still carry the heat, so more scattering can raise them.", "Branches are counted from the lowest at each wavevector.", "The phonons' mesh has 5,474 wavevectors, and a listed mode's share of the heat is that of all its equivalent wavevectors together. The modes nearest Γ also stand for the longer waves that the mesh misses, so their shares, and those of the lowest frequencies, depend on the mesh.", "Tunnelling between branches is in the conductivity, and is left out of the shares of the heat and of the medians. Tunnelling isn't calculated again for any figure in grains, with one isotope or without four-phonon scattering.", "The grains' walls are taken to scatter every phonon.", "The heat capacity and the diffusivity too are the vibrations' alone.", "The supercells' electrons are smeared by 0.2 eV, which weakens any anomaly that comes from the Fermi surface.", "Wavevectors q are in the reciprocal axes of the conventional cell.", "The values leave out spin–orbit coupling."], "caution": "The crystal's structure or ground state is in some doubt; see the notes after the results.", "structure": {"cell": {"a": 2.881, "b": 3.83, "c": 8.447}, "sites": [["Ta", "2a", 0, 0, 0], ["Pd", "4i", 0, 0, 0.335]], "relaxed_in": "r²SCAN", "starting_structure": "a measured one from the Crystallography Open Database"}, "values": {"conductivity_W_per_m_K": 11, "conductivity_by_axis_W_per_m_K": {"a": 12, "b": 12, "c": 8.8}, "isotopically_pure_conductivity_W_per_m_K": 11, "conductivity_in_100_nm_grains_W_per_m_K": 8.2, "lattice_thermal_diffusivity_mm2_per_s": 4.2, "isochoric_heat_capacity_MJ_per_m3_K": 2.56, "heat_carriers": {"median_free_path_nm": 15, "median_speed_km_per_s": 2.2, "median_lifetime_ps": 7.5, "percent_of_heat_capacity_that_carries_half_the_heat": 6.7}, "frequency_below_which_heat_is_carried_cm-1": {"50%": 90, "90%": 148}, "percent_of_heat_by_frequency_cm-1": {"0 to 40": 17, "40 to 60": 11, "60 to 80": 15, "80 to 100": 15, "100 to 120": 14, "120 to 140": 14, "140 to 160": 10, "over 160": 5}, "percent_of_heat_by_branch": {"1": 23, "2": 19, "3": 26, "4": 10, "5": 7, "6": 7, "7 to 9": 7}, "modes_that_carry_the_most_heat": [{"branch": 3, "at": "q = (0, 1/17, 0)", "equivalent_wavevectors": 2, "frequency_cm-1": 24, "speed_km_per_s": 4.6, "lifetime_ps": 200, "percent_of_heat": 2.5}, {"branch": 3, "at": "q = (1/23, 0, 1/7)", "equivalent_wavevectors": 4, "frequency_cm-1": 34, "speed_km_per_s": 4.5, "lifetime_ps": 70, "percent_of_heat": 1.5}, {"branch": 3, "at": "q = (0, 0, 1/7)", "equivalent_wavevectors": 2, "frequency_cm-1": 28, "speed_km_per_s": 5.0, "lifetime_ps": 64, "percent_of_heat": 1.0}, {"branch": 3, "at": "q = (1/23, 1/17, 1/7)", "equivalent_wavevectors": 8, "frequency_cm-1": 46, "speed_km_per_s": 4.9, "lifetime_ps": 20, "percent_of_heat": 0.9}, {"branch": 3, "at": "q = (1/23, 0, 0)", "equivalent_wavevectors": 2, "frequency_cm-1": 23, "speed_km_per_s": 4.5, "lifetime_ps": 72, "percent_of_heat": 0.8}, {"branch": 3, "at": "q = (0, 1/17, 1/7)", "equivalent_wavevectors": 4, "frequency_cm-1": 40, "speed_km_per_s": 5.1, "lifetime_ps": 29, "percent_of_heat": 0.8}, {"branch": 3, "at": "q = (1/23, 1/17, 0)", "equivalent_wavevectors": 4, "frequency_cm-1": 37, "speed_km_per_s": 5.1, "lifetime_ps": 23, "percent_of_heat": 0.6}, {"branch": 3, "at": "q = (0, 2/17, 0)", "equivalent_wavevectors": 2, "frequency_cm-1": 47, "speed_km_per_s": 4.4, "lifetime_ps": 61, "percent_of_heat": 0.5}], "heat_capacity_weighted_anharmonic_linewidth_percent_of_frequency": 0.89, "cubic_forces_at_classical_thermal_displacements_percent_of_harmonic": 15, "four_phonon_percent_of_heat_carrying_phonons_scattering": 8, "tunnelling_percent_of_conductivity": 1}, "ground_state": {"method": "r²SCAN", "program": "dft", "energy_above_hull_meV_per_atom": 0, "magnetic_order": "none"}, "notes_on_the_results": {"notes": ["The conductivity would be 10% higher without four-phonon scattering, and 6% lower in the relaxation-time approximation.", "Our own correction for the longest sound waves, which phono3py's mesh samples poorly, gives 5% of the conductivity.", "A separate calculation of its harmonic spectrum, by frozen waves, found no imaginary mode at its own wavevectors.", "The remaining notes are on the crystal's structure and ground state.", "Learned potentials relaxed some other structures of this formula and put them higher, and DFT didn't calculate them, so one may still be lower."]}, "run_times": {"this_property": ["Drawing of randomly displaced supercells: 1 s on 4 vCPUs (Intel Xeon).", "r²SCAN single point, 104 runs: from 9 s (21 atoms, 45 k-points) to 61 s (30 atoms, 108 k-points) on 16 vCPUs, summing to 41 min.", "r²SCAN single point, 14 runs (18 atoms, 60 k-points): 23 to 78 s each on 4 vCPUs, summing to 15 min.", "phono3py and FourPhonon, phonon Boltzmann transport with three-phonon scattering and randomly sampled four-phonon processes, after a fit of force constants to given forces (3 atoms, 5,474 three-phonon q-points): 6.5 min on 16 vCPUs (AMD EPYC).", "Together these used 14 vCPU-hours."]}}